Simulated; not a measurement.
{"formula": "ScRh4Ge2", "space_group": "Pnma", "property": "electric field gradients and quadrupole couplings", "method": {"name": "r²SCAN", "program": "dft", "known_error": "In our tests on 74 crystals, 83 quadrupole couplings of various elements lay typically 10% from the measured ones, and within 25% four times in five, though small ones can be far off."}, "notes": ["The gradients are for atoms at rest. Vzz is the tensor's principal value of largest size. A coupling is the size of eQVzz/h, for the isotope's tabulated quadrupole moment Q (Stone, IAEA, INDC(NDS)-0833, 2021). A site's number counts its element's sites in the structure's order."], "structure": {"cell": {"a": 11.229, "b": 4.094, "c": 9.029}, "sites": [["Sc", "4c", 0.1744, 0.25, 0.1449], ["Rh", "4c", 0.0017, 0.25, 0.8845], ["Rh", "4c", 0.1563, 0.25, 0.4918], ["Rh", "4c", 0.2338, 0.25, 0.7941], ["Rh", "4c", 0.4352, 0.25, 0.1703], ["Ge", "4c", 0.3606, 0.25, 0.4158], ["Ge", "4c", 0.4407, 0.25, 0.8788]], "relaxed_in": "r²SCAN", "starting_structure": "a guess, made by putting other elements into another crystal's structure, and relaxing or resizing it with learned potentials"}, "values": {"sites": {"Sc": {"Vzz_1e21_V_per_m2": 2.49, "asymmetry": 0.37, "Vzz_axis": "at 75° to its shortest bond (to Rh)", "isotope": "45Sc", "quadrupole_coupling_size_MHz": 13.2, "highest_NQR_line_MHz": 2.8}, "Rh1": {"Vzz_1e21_V_per_m2": 2.97, "asymmetry": 0.44}, "Rh2": {"Vzz_1e21_V_per_m2": -4.7, "asymmetry": 0.6}, "Rh3": {"Vzz_1e21_V_per_m2": -2.59, "asymmetry": 0.24}, "Rh4": {"Vzz_1e21_V_per_m2": 2.49, "asymmetry": 0.02}, "Ge1": {"Vzz_1e21_V_per_m2": 5.67, "asymmetry": 0.21, "isotope": "73Ge", "quadrupole_coupling_size_MHz": 26.9, "highest_NQR_line_MHz": 4.46}, "Ge2": {"Vzz_1e21_V_per_m2": 4.11, "asymmetry": 0.75, "isotope": "73Ge", "quadrupole_coupling_size_MHz": 19.5, "highest_NQR_line_MHz": 3.09}}}, "ground_state": {"method": "r²SCAN", "program": "dft", "energy_above_hull_meV_per_atom": 0, "magnetic_order": "none"}, "notes_on_the_results": {"notes": ["At Rh1, Rh2, Rh3, Rh4, Ge1 and Ge2, a coarser mesh of k-points may change the gradient by up to a quarter, or by 0.04 × 10²¹ V/m² where it is small."]}, "run_times": {"this_property": ["r²SCAN single point with electric field gradients, 2 runs (28 atoms): 32 s (120 k-points) and 49 s (264 k-points) on 16 vCPUs (Intel Xeon)."]}}